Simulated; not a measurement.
{"formula": "GdLuCu2O2S2", "space_group": "P4mm", "property": "magnetic ground state among collinear orders", "method": {"name": "r²SCAN", "program": "dft", "known_error": "On compounds whose moments are Gd's in our tests, it told rightly whether a magnet has a net moment or is an antiferromagnet in 74 of 88, and gave a net moment to 14 of the 68 antiferromagnets. Its competing phases and elements may have used any of our builds. Put on one zero, their energies agreed within 0.13 meV per atom in nine of ten, but about one magnetic run in fifty ended in another state."}, "notes": ["The moments are spins alone, and a site's is that within a sphere whose radius is about 0.4 of its atom's shortest bond.", "The gap in r²SCAN is typically 20 to 30% too narrow, by our tests."], "caution": "Some of these results are doubtful; see the notes after them.", "structure": {"cell": {"a": 3.794, "c": 8.34}, "sites": [["Gd", "1a", 0, 0, 0], ["Lu", "1b", 0.5, 0.5, 0.2748], ["Cu", "2c", 0.5, 0, 0.6366], ["O", "2c", 0.5, 0, 0.1464], ["S", "1a", 0, 0, 0.465], ["S", "1b", 0.5, 0.5, 0.8146]], "relaxed_in": "r²SCAN", "starting_structure": "a calculated one from the Open Quantum Materials Database"}, "values": {"magnetic_order": "antiferromagnetic", "kind_of_order_is_decided_in_this_method": true, "net_moment_μB_per_formula_unit": 0.0, "site_moments_μB": {"Gd": [6.84, -6.84]}, "list_of_orders": [{"order": "the ground state's order (spins opposed in all of the Gd–Gd pairs at 3.79 Å and none at 8.34 Å)", "energy_meV_per_magnetic_atom": -2.4}, {"order": "spins opposed in all of the Gd–Gd pairs at 3.79 Å and all at 8.34 Å", "energy_meV_per_magnetic_atom": -2.4}, {"order": "spins opposed in half of the Gd–Gd pairs at 3.79 Å and all at 8.34 Å", "energy_meV_per_magnetic_atom": -1.2}, {"order": "spins opposed in half of the Gd–Gd pairs at 3.79 Å and none at 8.34 Å", "energy_meV_per_magnetic_atom": -1.2}, {"order": "parallel spins", "energy_meV_per_magnetic_atom": 0}]}, "ground_state": {"method": "r²SCAN", "program": "dft", "energy_above_hull_meV_per_atom": 42}, "notes_on_the_results": {"notes": ["By their coarse meshes of k-points, the list's energies can be several meV off.", "Spins are opposed in all of the Gd–Gd pairs at 3.79 Å and in none at 5.37 Å. The spins form alternating (110) layers, 2.7 Å apart.", "This is the lowest state found from six collinear starts. The list's distances and energies, per Gd, are from rougher runs with fewer k-points, on the structure relaxed from parallel spins. With the full k-points, and relaxed only where that promised a gain, this state lies 2.4 meV per Gd below parallel spins. Relaxing this order promised next to no gain, so its structure is the one to which the parallel start relaxed. The list leaves out further states, from 0.0 up."]}}